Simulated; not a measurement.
{"formula": "Na2Sb4O7", "space_group": "C2/c", "property": "band gap under pressure", "method": {"name": "r²SCAN, from cells of slightly less and more volume with the shape and atoms relaxed, at 0 K", "program": "dft", "known_error": "In our tests of r²SCAN on nine mostly stiff crystals without moments, the gap's dE/d ln V was on average 1.0 eV from the measured one and its dE/dP 7 meV per GPa, though a soft crystal's error per GPa can be many times that."}, "notes": ["The slopes leave out spin–orbit coupling, which can change them.", "The remaining notes are on the crystal's structure and ground state.", "The gap in r²SCAN is typically 20 to 30% too narrow, by our tests."], "caution": "Some of these results are doubtful; see the notes after them.", "structure": {"cell": {"a": 11.259, "b": 16.712, "c": 5.688, "beta": 117}, "sites": [["Na", "8f", 0.0801, 0.0931, 0.0731], ["Sb", "8f", 0.1421, 0.2453, 0.682], ["Sb", "8f", 0.214, 0.4318, 0.2758], ["O", "4e", 0, 0.8044, 0.25], ["O", "8f", 0.1357, 0.1357, 0.4932], ["O", "8f", 0.2067, 0.3158, 0.0422], ["O", "8f", 0.1935, 0.0131, 0.8996]], "relaxed_in": "r²SCAN", "starting_structure": "a measured one from the Crystallography Open Database"}, "values": {"gap_slope_with_pressure_meV_per_GPa": -125, "gap_slope_with_log_volume_eV": 2.49, "least_direct_gap_slope_with_log_volume_eV": null, "hydrostatic_bulk_modulus_GPa": 19.9}, "ground_state": {"method": "r²SCAN", "program": "dft", "energy_above_hull_meV_per_atom": 0, "band_gap_eV": 3.36, "band_gap_with_spin_orbit_eV": 3.35, "magnetic_order": "none"}, "notes_on_the_results": {"notes": ["With 2% less and more volume (steps of 0.02 in ln V), and the shape and atoms relaxed, the pressure changes by +0.41 and −0.39 GPa, which is a bulk modulus of 19.9 GPa. Each 1% of volume changes a by 0.57%, b by 0.14% and c by 0.11%, and the angles too.", "The r²SCAN gap changes by −52 meV when squeezed and by +48 meV when stretched, so dE/d ln V is 2.49 eV and dE/dP is −125.1 meV per GPa.", "The least direct gap changes by −55 meV when squeezed and by +19 meV when stretched. Those make no single slope. The squeezed side alone gives a dE/d ln V of 2.74 eV and the stretched side 0.97, and neither counts as a result."]}, "run_times": {"this_property": ["r²SCAN relaxation in a fixed cell, 9 runs (26 atoms, 96 k-points): from 17 s (1 step) to 48 s (6 steps) on 16 vCPUs (AMD EPYC), summing to 5.2 min.", "r²SCAN single point with band energies, 3 runs (26 atoms, 24 k-points, bands at 57 k-points): 17 to 24 s each on 16 vCPUs (AMD EPYC), summing to 62 s.", "Together these used 1.7 vCPU-hours."]}}